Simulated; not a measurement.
{"formula": "La5Ru2Pt2", "space_group": "Cmce", "property": "electric field gradients and quadrupole couplings", "method": {"name": "r²SCAN", "program": "dft", "known_error": "These runs use's own PAW data, which differ from the ground state's."}, "notes": ["The gradients are for atoms at rest. Vzz is the tensor's principal value of largest size. A coupling is the size of eQVzz/h, for the isotope's tabulated quadrupole moment Q (Stone, IAEA, INDC(NDS)-0833, 2021). A site's number counts its element's sites in the structure's order.", "Spin–orbit coupling is left out, which can move the gradients at and beside Pt. In our tests it moved some heavy elements' by next to nothing, and Bi's in Bi₂Se₃ by over half.", "We haven't compared a gradient at Pt with measurement, so the known error doesn't cover it."], "caution": "Some of these results are doubtful; see the notes after them.", "values": {"sites": {"La1": {"Vzz_1e21_V_per_m2": -5.0, "asymmetry": 0.17, "isotope": "139La", "quadrupole_coupling_size_MHz": 24.9, "highest_NQR_line_MHz": 5.33}, "La2": {"Vzz_1e21_V_per_m2": -4.01, "asymmetry": 0.9, "isotope": "139La", "quadrupole_coupling_size_MHz": 20.0, "highest_NQR_line_MHz": 3.9}, "Ru": {"Vzz_1e21_V_per_m2": -6.26, "asymmetry": 0.18, "isotope": "101Ru", "quadrupole_coupling_size_MHz": 69.7, "highest_NQR_line_MHz": 20.8}, "Pt": {"Vzz_1e21_V_per_m2": -7.33, "asymmetry": 0.16, "Vzz_axis": "at 86° to its shortest bond (to La)"}}}, "structure": {"cell": {"a": 15.045, "b": 7.834, "c": 7.78}, "sites": [["La", "4a", 0, 0, 0], ["La", "16g", 0.1325, 0.1719, 0.3335], ["Ru", "8f", 0, 0.1375, 0.6354], ["Pt", "8d", 0.2069, 0, 0]], "relaxed_in": "r²SCAN", "starting_structure": "a calculated one from the Alexandria database"}, "ground_state": {"method": "r²SCAN", "program": "dft", "energy_above_hull_meV_per_atom": 66, "magnetic_order": "none"}, "notes_on_the_results": {"notes": ["By Löwdin's projections in the DFT code, Pt's d orbitals hold 9.06 electrons, and dxy + dx²−y² − (dxz + dyz)/2 − dz² is −0.05, with z along the axis of Vzz. These counts move charge from anions to cations, so they compare only between sites with like neighbours, and to about 0.03 electron. A positive imbalance makes Vzz more positive, but uneven p orbitals, which aren't counted, often outweigh it.", "The gradient at Pt is what is left of large parts that cancel.", "At La1, La2 and Ru, a coarser mesh of k-points may change the gradient by up to a quarter, or by 0.04 × 10²¹ V/m² where it is small.", "Where the asymmetry is near 1, Vzz's sign and axis say little."]}, "run_times": {"this_property": ["r²SCAN single point with electric field gradients (18 atoms, 448 k-points): 2.6 min on 4 vCPUs (Intel Xeon).", "r²SCAN single point with electric field gradients on a coarser k-mesh as a check (18 atoms, 200 k-points): 66 s on 4 vCPUs (Intel Xeon).", "r²SCAN single point (18 atoms, 200 k-points): 16 s on 16 vCPUs (AMD EPYC).", "Together these used 19 vCPU-minutes."]}}